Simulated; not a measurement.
{"formula": "BaAg2Sn", "space_group": "R-3m", "property": "core-level binding energy in X-ray photoemission", "of": {"line": "Ag 3d5/2"}, "method": {"name": "HSE06 without the valence electrons' spin–orbit coupling, with a core electron lifted to the Fermi level on one atom in a supercell of 32 atoms, and the valence electrons relaxed (ΔSCF)", "program": "dft", "known_error": "In our tests without moments, this calculation in HSE06 put 15 measured lines of elements past Ti too low by 0.4 to 2.8 eV, so only differences between one element's crystals should be set against measurements."}, "notes": ["The energies are the calculation's own, with no measured line to set their scale. In the supercell, the DFT code's search for a lower state of the electrons was off. Satellites, vibrations and surfaces are left out."], "structure": {"cell": {"a": 4.847, "c": 16.863}, "sites": [["Ba", "3a", 0, 0, 0], ["Ag", "6c", 0, 0, 0.199], ["Sn", "3b", 0, 0, 0.5]], "relaxed_in": "r²SCAN", "starting_structure": "a calculated one from the Alexandria database"}, "values": {"binding_energy_from_the_fermi_level_eV": 366.83, "counted_from": "the Fermi level"}, "ground_state": {"method": "r²SCAN", "program": "dft", "energy_above_hull_meV_per_atom": 78, "magnetic_order": "none"}, "notes_on_the_results": {"notes": ["The same calculation in plain r²SCAN gives 369.08 eV. Part of that difference is the core's own, and alike in all of the element's crystals.", "The remaining notes are on the crystal's structure and ground state.", "Another structure of this formula, one from Alexandria in space group Pnma, lies 17 meV per atom below the crystal."]}, "run_times": {"this_property": ["HSE06 single point (4 atoms, 200 k-points): 51 s on 16 vCPUs (Intel Xeon).", "HSE06 ΔSCF core-level binding energy from a ground state and a spin-polarised core-hole run (32 atoms, 25 k-points): 39 min on 32 vCPUs (Intel Xeon).", "r²SCAN single point (4 atoms, 200 k-points): 7 s on 4 vCPUs (Intel Xeon).", "r²SCAN ΔSCF core-level binding energy from a ground state and a spin-polarised core-hole run (32 atoms, 25 k-points): 92 s on 16 vCPUs (Intel Xeon).", "Together these used 21 vCPU-hours."]}}